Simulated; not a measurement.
{"formula": "CuNiS2", "space_group": "Cmc2_1", "property": "surface energy and work function", "of": {"face": "(0 2 1)", "terminations": ["S, with Cu at 0.26 Å beneath it as cut", "Cu, with S at 0.84 Å beneath it as cut"]}, "method": {"name": "r²SCAN on a slab", "program": "dft", "known_error": "In our r²SCAN tests on four faces of Fe and Ni, work functions were 0.25 to 1.0 eV too low, and Fe's mean surface energy matched measurement; other magnets' are untested."}, "notes": ["The slab was started in the crystal's magnetic order, and no other was tried at the face.", "The surface stress is rough: in our test on one face of a metal, it went from 0.8 to 1.9 N/m with the mesh and the thickness.", "The moments are sizes, for each element's outermost atoms, however deep those lie. Each is within a sphere whose radius is about 0.4 of its atom's shortest bond, so a change in that bond at the face changes the value by that alone.", "The cut breaks 6.7 Cu–S (2.17 to 2.20 Å) and 3.4 Ni–S (2.31 Å) bonds per nm², for the two new faces together.", "The slab's two sides differ, so its energy and stress are their means, and any pair of numbers is in the order of the terminations.", "The slab is bare and stoichiometric. A learned potential (PET-OMat) chose its cut and starting positions, from which r²SCAN relaxed it, with its middle held. A reconstruction may have been missed, and no other thickness was tried."], "caution": "Some of these results are doubtful; see the notes after them.", "structure": {"cell": {"a": 3.335, "b": 13.653, "c": 5.743}, "sites": [["Cu", "4a", 0, 0.0724, 0], ["Ni", "4a", 0, 0.3342, 0.0535], ["S", "4a", 0, 0.0813, 0.3833], ["S", "4a", 0, 0.2055, 0.7923]], "relaxed_in": "r²SCAN", "starting_structure": "a calculated one from the Alexandria database", "slab": {"atoms": 48, "thickness_A": 13.2, "surface_cell": {"a": 6.67, "b": 9.07, "gamma": 100.5}}}, "values": {"mean_surface_energy_J_per_m2": 0.55, "work_function_eV": [5.75, 5.56], "mean_tensile_surface_stress_averaged_over_directions_N_per_m": 0.0, "outer_atoms_move_out_from_slab_middle_A": [{"S": 0.04}, {"Cu": -1.01}], "moment_within_spheres_of_topmost_atoms_μB": [{"Ni": 0.04}, {"Ni": 0.0}], "their_moment_within_spheres_in_the_crystal_μB": [{"Ni": 0.46}, {"Ni": 0.46}]}, "ground_state": {"method": "r²SCAN", "program": "dft", "energy_above_hull_meV_per_atom": 20, "magnetic_order": "antiferromagnetic"}, "notes_on_the_results": {"notes": ["Relaxing moves Cu atoms by up to 1.0 Å, so the values are of a face that has rearranged, and may no longer end as it was cut.", "Another cut of this face gives 0.63 J/m², as the mean of its two sides.", "The remaining notes are on the crystal's structure and ground state.", "DFT often gives a metal weak moments that the real one lacks, so this one's may not be real.", "The ground state's bands, in r²SCAN, touch or overlap only slightly, and that functional can close a real gap."]}, "run_times": {"this_property": ["The learned potential PET-OMat, first guess at the structure, which DFT may not use (16 atoms): 12 s on 4 vCPUs (AMD EPYC).", "The learned potential PET-OMat, screening and relaxations of candidate slabs, 4 runs: from 1.8 min (at most 114 atoms, 1 face) to 5.4 min (at most 96 atoms, 13 faces) on 16 vCPUs (AMD EPYC), summing to 12 min.", "r²SCAN relaxation in a fixed cell, 5 runs (spin-polarised, cell with vacuum): from 3.3 min (32 atoms, 42 k-points, 10 steps) to 20 min (64 atoms, 18 k-points, 6 steps) on 16 vCPUs (Intel Xeon), summing to 51 min.", "r²SCAN single point, 8 runs: from 29 s (32 atoms, 90 k-points, cell with vacuum) to 9.5 min (64 atoms, 36 k-points, spin-polarised, cell with vacuum) on 16 vCPUs, summing to 23 min.", "r²SCAN single point (96 atoms, 30 k-points, spin-polarised, cell with vacuum): 15 min on 32 vCPUs (Intel Xeon).", "Together these used 31 vCPU-hours.", "These runs were for 4 cuts of its faces together."]}}